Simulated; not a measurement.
{"material": "amorphous SiO₂/largely crystalline HfO₂ with an oxide layer of 75% Ce and 25% Ga", "family": "dipole layers between amorphous silica and largely crystalline hafnia", "design": {"dopant": "Ce", "codopant": "Ga", "share": 25}, "added_cations_1e14_per_cm2": {"Ce": 5.44, "Ga": 1.81}, "method": "Learned potentials made this structure. NEP89 quenched the two films, and PET-MAD relaxed them, and then, with every mass set to 25 u, melted the middle of the stack at 5000 K, held it at 3200 K for 4.5 ps, cooled it to 1400 K in 9 ps and then to 100 K, and relaxed it. r²SCAN at 500 eV (PAW, Γ point, dipole correction) then relaxed it for up to 12 steps, towards 0.12 eV/Å. Atoms tagged 0 stayed where the potentials put them, and those tagged 2 moved as one body. The undoped stacks' and crystalline oxides' values were calculated beforehand in the DFT code, with the same PAW files. A threshold shift is the vacuum step of a blank, which is the same stack with a layer of HfO₂, less this stack's.", "check_against_measurements": "This method missed its check: for six elements, differences between mean shifts were 0.32 V off, where 0.25 was allowed and predicting no change gives 0.44. That supports a large change's direction, and not its size. The other quantities are unchecked. No measured shift was compared for Ce. No measured shift was compared for Ga.", "limits": "There is no silicon channel, gate metal or fixed charge, and the layer was put at the interface by hand. The potentials have no explicit long-range electrostatics. PET-MAD's energies favour large dipoles more than r²SCAN's do, so it probably exaggerates differences between layers. The slab's free faces can set its gap. The melt's height is fixed by an assumed volume for each oxide, which the added thickness mostly repeats.", "note": "This is one small glass. Its step scatters from glass to glass by 0.6 to 1.2 V, depending on the layer, so only the mean of many is a prediction. A state's shares are as the DFT code divides it among the atoms, and another division would give other shares.", "zero_of_the_shifts": "The blank only adds HfO₂ to HfO₂, which should shift nothing, yet its vacuum step lies 0.26 ± 0.05 V from that of the stack with no layer, for an unknown cause. So the zero of these shifts is unsure by about that much, and those from the blank were mostly more negative than the measured ones.", "threshold_shift_of_all_cells_V": {"mean": -0.463, "standard_error": 0.065, "cells": 123, "mean_from_the_stack_with_no_layer": -0.201}, "r2SCAN": {"vacuum_step_hafnia_less_silica_eV": -1.47, "slab_gap_eV": 1.336, "highest_filled_state_shares": {"Si": 0.04, "O": 0.94, "Hf": 0.0, "Ce": 0.01, "Ga": 0.0}, "lowest_empty_state_shares": {"Si": 0.0, "O": 0.04, "Hf": 0.0, "Ce": 0.96, "Ga": 0.0}, "threshold_shift_V": -0.672, "largest_force_left_eV_per_angstrom": 0.321, "dopants": {"Ce": {"effective_coordination_number": 5.51, "oxygen_bond_angstrom": 2.264, "share_of_its_oxygens_on_Si": 0.48, "share_of_its_oxygens_on_Hf": 0.58}, "Ga": {"effective_coordination_number": 3.83, "oxygen_bond_angstrom": 1.821, "share_of_its_oxygens_on_Si": 0.88, "share_of_its_oxygens_on_Hf": 0.12}}, "Si_O_Si_bridges": 39, "oxygens_on_one_Si": 19, "O_O_bonds": 0}, "structure_from_the_learned_potentials": {"cell_angstrom": [10.5, 10.5, 29.0], "elements": "Si Si O O O Si O Si Si O O Si O O Si O O O O O O Si O O Si Si Si Si O O O Si O O O O Si O Si O O O O O Si O O O Si O O Si O Si O O Si O O O Si O Si O O O O O Si O Si O Hf O Hf O O O O O O O O O Hf Hf Hf Hf O O O O O O O Hf Hf Hf O O O O O Hf Hf O O O O Hf O Hf O O O Hf O Hf Hf O Hf O O Hf O O O O Hf Hf Hf O Hf O O O O O Hf O Hf O O O Ce Ce Ce O O O O O O O O O O Ce O Ce Ga O O O Ce Ga O", "tags": "11010011101110000100101101000010011000100000001101111100010111110011101111111111112121212122211211222122222122221212212212121221212111212111122211111111111111111111111", "positions_angstrom": [[9.456, 6.114, 11.614], [5.689, 7.533, 9.391], [6.332, 1.3, 5.119], [3.584, 1.027, 16.597], [5.314, 8.679, 8.326], [4.929, 1.329, 5.972], [6.799, 5.783, 14.751], [7.618, 3.991, 10.39], [2.717, 9.725, 13.412], [9.841, 3.925, 6.846], [3.978, 9.418, 14.479], [2.701, 3.95, 12.42], [9.172, 6.158, 15.837], [1.359, 10.039, 5.365], [8.41, 9.022, 7.313], [3.289, 8.158, 5.546], [5.456, 6.79, 6.342], [7.786, 5.441, 11.137], [3.045, 9.826, 7.558], [9.927, 9.384, 6.884], [4.419, 6.681, 9.976], [8.284, 3.799, 7.307], [1.951, 5.204, 9.563], [0.531, 9.36, 11.571], [10.483, 0.13, 6.01], [1.354, 7.962, 11.596], [7.74, 1.018, 5.893], [6.879, 6.454, 7.036], [4.402, 2.863, 6.052], [0.426, 1.409, 6.88], [1.494, 3.442, 11.452], [3.821, 6.833, 6.325], [3.861, 0.31, 5.282], [8.95, 5.813, 13.181], [6.0, 3.969, 10.394], [8.003, 7.577, 6.708], [0.567, 2.962, 7.272], [3.082, 6.84, 7.803], [0.847, 4.096, 10.092], [7.867, 2.301, 6.88], [8.279, 9.181, 8.905], [9.19, 0.723, 5.139], [6.716, 6.516, 8.656], [3.444, 5.372, 5.698], [4.472, 10.071, 8.332], [1.948, 3.514, 6.698], [2.271, 5.056, 13.494], [4.213, 10.228, 9.894], [2.856, 9.693, 5.928], [5.922, 1.396, 17.57], [8.124, 2.777, 11.32], [2.848, 6.559, 9.361], [6.498, 8.161, 10.638], [8.377, 5.377, 14.638], [8.104, 3.951, 8.899], [0.556, 2.949, 8.89], [3.469, 4.04, 6.648], [0.492, 6.677, 12.006], [7.447, 10.14, 6.675], [2.446, 8.241, 12.796], [4.907, 7.998, 14.514], [3.126, 0.234, 12.223], [4.765, 2.988, 14.226], [10.011, 4.881, 10.575], [3.98, 4.497, 8.153], [5.157, 0.792, 7.506], [5.595, 1.655, 14.674], [8.182, 10.043, 11.505], [4.125, 0.826, 11.08], [7.414, 4.981, 6.612], [8.038, 8.789, 10.491], [8.988, 7.572, 10.956], [7.588, 3.888, 19.46], [0.095, 0.029, 18.843], [6.764, 0.645, 19.297], [6.155, 5.375, 19.714], [7.544, 9.391, 18.834], [10.184, 8.081, 17.416], [7.112, 6.976, 17.685], [4.272, 3.924, 18.377], [7.512, 0.068, 16.229], [7.189, 4.049, 17.469], [2.323, 9.516, 23.873], [5.72, 8.098, 20.257], [2.321, 2.832, 22.347], [7.035, 1.85, 12.647], [5.82, 8.081, 22.353], [10.446, 2.025, 18.742], [4.071, 6.678, 21.867], [4.691, 0.255, 19.471], [9.322, 9.513, 23.878], [7.571, 9.2, 22.06], [2.32, 1.456, 23.82], [8.784, 5.594, 19.646], [3.644, 2.149, 10.306], [4.073, 0.167, 23.445], [4.072, 8.719, 19.113], [0.186, 5.967, 17.181], [2.321, 6.707, 23.822], [0.571, 9.2, 22.057], [0.574, 6.679, 21.866], [6.222, 8.697, 15.127], [0.571, 3.95, 22.054], [5.821, 2.833, 22.347], [7.572, 0.166, 23.446], [2.319, 4.265, 23.874], [7.57, 6.68, 21.867], [2.353, 8.409, 20.269], [4.07, 1.429, 21.863], [7.572, 5.416, 23.446], [0.574, 1.428, 21.862], [9.322, 2.832, 22.347], [0.135, 4.161, 18.206], [5.823, 4.261, 23.876], [2.002, 1.805, 18.538], [4.071, 5.416, 23.448], [7.573, 1.428, 21.863], [7.526, 7.331, 19.662], [0.572, 5.416, 23.445], [9.322, 6.703, 23.82], [0.317, 5.005, 20.111], [4.072, 3.95, 22.059], [10.274, 1.689, 16.734], [9.322, 8.082, 22.351], [8.557, 3.776, 14.898], [4.074, 9.203, 22.056], [9.321, 1.452, 23.816], [1.785, 5.744, 16.251], [2.322, 8.083, 22.35], [4.005, 1.913, 18.4], [0.572, 0.167, 23.443], [9.352, 8.111, 20.27], [4.057, 5.236, 19.927], [9.536, 3.199, 20.28], [5.821, 9.51, 23.881], [3.84, 4.649, 11.473], [9.322, 4.263, 23.874], [2.255, 4.371, 20.304], [5.395, 10.476, 16.065], [6.086, 2.621, 20.147], [0.569, 8.622, 19.284], [5.822, 1.45, 23.814], [7.572, 3.95, 22.057], [5.819, 6.702, 23.822], [1.529, 0.162, 16.726], [5.847, 5.675, 12.277], [9.771, 10.095, 13.101], [4.372, 4.082, 15.372], [5.582, 0.941, 11.757], [9.265, 8.822, 14.572], [2.244, 9.176, 17.881], [5.956, 3.562, 13.211], [4.9, 9.114, 17.357], [1.491, 10.294, 14.32], [3.442, 2.754, 13.297], [2.07, 7.731, 10.149], [5.093, 7.436, 13.022], [8.238, 8.485, 16.409], [8.288, 1.891, 18.598], [5.655, 5.51, 17.052], [3.037, 5.45, 15.049], [8.423, 1.181, 13.879], [4.25, 6.826, 15.429], [4.021, 6.673, 18.616], [8.114, 2.15, 16.171], [4.293, 3.748, 9.802], [0.893, 6.548, 19.008]]}, "structure_after_r2SCAN": {"cell_angstrom": [10.5, 10.5, 29.0], "elements": "Si Si O O O Si O Si Si O O Si O O Si O O O O O O Si O O Si Si Si Si O O O Si O O O O Si O Si O O O O O Si O O O Si O O Si O Si O O Si O O O Si O Si O O O O O Si O Si O Hf O Hf O O O O O O O O O Hf Hf Hf Hf O O O O O O O Hf Hf Hf O O O O O Hf Hf O O O O Hf O Hf O O O Hf O Hf Hf O Hf O O Hf O O O O Hf Hf Hf O Hf O O O O O Hf O Hf O O O Ce Ce Ce O O O O O O O O O O Ce O Ce Ga O O O Ce Ga O", "tags": "11010011101110000100101101000010011000100000001101111100010111110011101111111111112121212122211211222122222122221212212212121221212111212111122211111111111111111111111", "positions_angstrom": [[9.505, 6.072, 11.539], [5.668, 7.525, 9.361], [6.332, 1.3, 5.119], [3.319, 1.107, 16.523], [5.314, 8.679, 8.326], [4.929, 1.329, 5.972], [6.881, 6.126, 13.953], [7.616, 4.026, 10.397], [2.546, 9.877, 13.324], [9.841, 3.925, 6.846], [3.737, 9.524, 14.45], [2.592, 4.008, 12.356], [8.858, 5.937, 15.669], [1.359, 10.039, 5.365], [8.41, 9.022, 7.313], [3.289, 8.158, 5.546], [5.456, 6.79, 6.342], [7.769, 5.434, 11.231], [3.045, 9.826, 7.558], [9.927, 9.384, 6.884], [4.402, 6.674, 9.954], [8.284, 3.799, 7.307], [1.893, 5.262, 9.533], [0.396, 9.43, 11.431], [10.483, 0.13, 6.01], [1.28, 8.068, 11.478], [7.74, 1.018, 5.893], [6.879, 6.454, 7.036], [4.402, 2.863, 6.052], [0.426, 1.409, 6.88], [1.397, 3.454, 11.413], [3.821, 6.833, 6.325], [3.861, 0.31, 5.282], [9.335, 5.567, 13.107], [5.99, 4.032, 10.382], [8.003, 7.577, 6.708], [0.567, 2.962, 7.272], [3.082, 6.84, 7.803], [0.817, 4.12, 10.034], [7.867, 2.301, 6.88], [8.279, 9.181, 8.905], [9.19, 0.723, 5.139], [6.716, 6.516, 8.656], [3.444, 5.372, 5.698], [4.472, 10.071, 8.332], [1.948, 3.514, 6.698], [2.185, 5.201, 13.339], [4.345, 10.274, 9.913], [2.856, 9.693, 5.928], [5.626, 1.395, 17.526], [8.087, 2.808, 11.349], [2.816, 6.594, 9.352], [6.472, 8.093, 10.64], [8.259, 5.31, 14.28], [8.104, 3.951, 8.899], [0.556, 2.949, 8.89], [3.469, 4.04, 6.648], [0.532, 6.705, 11.786], [7.447, 10.14, 6.675], [2.229, 8.385, 12.781], [4.651, 8.092, 14.367], [3.1, 0.312, 12.151], [4.542, 3.139, 14.24], [9.954, 4.878, 10.451], [3.98, 4.497, 8.153], [5.157, 0.792, 7.506], [5.445, 1.864, 14.736], [8.124, 9.955, 11.469], [4.169, 0.899, 11.068], [7.414, 4.981, 6.612], [8.018, 8.715, 10.456], [8.959, 7.503, 10.893], [7.226, 3.899, 19.322], [-0.238, 0.044, 18.629], [6.468, 0.636, 19.268], [5.762, 5.406, 19.512], [7.197, 9.421, 18.724], [9.807, 7.984, 17.261], [6.795, 7.002, 17.502], [3.896, 3.986, 18.306], [7.24, 0.101, 16.138], [6.824, 4.058, 17.352], [1.933, 9.562, 23.701], [5.347, 8.115, 20.086], [1.93, 2.878, 22.176], [6.917, 2.211, 12.8], [5.43, 8.127, 22.181], [10.154, 2.05, 18.649], [3.681, 6.723, 21.695], [4.377, 0.25, 19.395], [8.932, 9.558, 23.706], [7.18, 9.245, 21.889], [1.93, 1.502, 23.648], [8.404, 5.613, 19.502], [3.618, 2.16, 10.248], [3.683, 0.212, 23.273], [3.712, 8.785, 18.967], [-0.107, 5.933, 17.004], [1.931, 6.752, 23.651], [0.181, 9.245, 21.886], [0.184, 6.724, 21.694], [5.982, 8.774, 14.965], [0.181, 3.995, 21.883], [5.431, 2.878, 22.176], [7.182, 0.211, 23.274], [1.929, 4.31, 23.702], [7.179, 6.725, 21.695], [1.975, 8.442, 20.096], [3.68, 1.474, 21.692], [7.181, 5.462, 23.274], [0.183, 1.473, 21.69], [8.931, 2.878, 22.175], [-0.228, 4.172, 18.058], [5.432, 4.306, 23.705], [1.712, 1.822, 18.44], [3.681, 5.462, 23.277], [7.182, 1.474, 21.691], [7.177, 7.398, 19.478], [0.182, 5.461, 23.274], [8.932, 6.748, 23.649], [-0.09, 5.075, 19.969], [3.681, 3.996, 21.888], [9.964, 1.769, 16.627], [8.931, 8.127, 22.18], [7.92, 3.702, 14.482], [3.684, 9.248, 21.884], [8.931, 1.498, 23.644], [1.531, 5.767, 16.124], [1.932, 8.128, 22.179], [3.743, 1.953, 18.365], [0.182, 0.212, 23.272], [9.008, 8.139, 20.096], [3.616, 5.286, 19.871], [9.172, 3.234, 20.131], [5.43, 9.556, 23.71], [3.742, 4.644, 11.387], [8.932, 4.308, 23.703], [1.863, 4.358, 20.164], [5.129, 10.525, 15.988], [5.652, 2.676, 19.98], [0.21, 8.632, 19.069], [5.432, 1.496, 23.643], [7.182, 3.996, 21.886], [5.428, 6.747, 23.651], [1.275, 0.29, 16.56], [5.686, 5.856, 12.09], [9.65, 10.302, 12.932], [4.135, 4.217, 15.394], [5.559, 1.168, 11.856], [9.243, 8.978, 14.542], [1.899, 9.21, 17.694], [5.616, 3.802, 13.191], [4.587, 9.151, 17.232], [1.321, 10.529, 14.172], [3.215, 2.826, 13.343], [2.125, 7.846, 10.098], [4.757, 7.566, 12.866], [7.984, 8.446, 16.095], [7.96, 1.899, 18.524], [5.216, 5.57, 17.149], [2.816, 5.573, 14.94], [8.219, 1.18, 13.875], [4.073, 6.903, 15.314], [3.65, 6.689, 18.497], [7.779, 2.155, 16.14], [4.293, 3.747, 9.777], [0.578, 6.545, 18.849]]}, "run_times": ["melt and quench of 2 cells with the learned potential PET-MAD, 64 runs (167 atoms): 2,063 to 5,001 s each on 4 vCPUs (AMD EPYC, Intel Xeon).", "r²SCAN relaxation, 128 runs (167 atoms): 434 to 13,799 s each on 16 vCPUs (AMD EPYC, Intel Xeon).", "HSE06 single point, 4 runs (167 atoms): 563 to 1,136 s each on 16 vCPUs (AMD EPYC, Intel Xeon)."]}